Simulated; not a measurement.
{"formula": "SrScPuO6", "space_group": "P-31c", "property": "orbital make-up of the electronic states", "method": {"name": "r²SCAN+U (U = 1 eV on Pu), with Löwdin's projections of the states", "program": "dft", "known_error": "We haven't tested it with a U on an f shell, and without a U another choice of orbitals often changes a share by 10 to 60% of itself, and typically moves a centre by 0.1 eV, or by 0.3 for an early metal's d and 0.7 for a metal's p."}, "notes": ["The DFT code projects the states on free atoms' orbitals, made orthogonal by Löwdin's method, and our own script averages over energy, so counts and shares are approximate.", "A shell's centre is the mean energy of the middle 80% of its filled states, over all its element's atoms, and its marks are the means around their 10% and 90% points. Its count includes its share of the bonds, so a formally empty shell has one too.", "What a shell has below the lowest energy that is counted, as in the 2s bands of N, O and F, is left out, so its count can be short.", "Energies are from the valence-band top, and states are counted down to −12 eV. A shell may have gaps between its marks, so its centre is a mean and needn't be a level. Weight in a distant band can pull a mark far out, and the centre too.", "The U lowers the filled states of the shell that it acts on and raises the empty ones, so these figures depend on its size.", "In reality the 5f states of Pu are much changed by spin–orbit coupling and by correlation, which are left out, so their figures are only a rough guide.", "The shares of the highest filled and the lowest empty state are means over any states that are degenerate with them. Those within 0.3 eV can differ, since a flatter band nearby can outweigh that state.", "The rest of the states lies in shells that aren't named, such as most elements' outer s, or in no orbital, as between the atoms. Most metals' empty p shells aren't projected on, so their neighbours' counts and shares take in part of that weight.", "The empty d shell of Sr is projected on for the shares, and not for the counts.", "The d shells of Sr, Sc and Pu are wide enough to take in part of the neighbours' states, so their weight in the filled states can be too high.", "The remaining notes are on the crystal's structure and ground state.", "With spin–orbit coupling a gap in r²SCAN+U is usually too narrow, so it needn't be nearer the real one than the gap without.", "r²SCAN+U can choose the wrong magnetic order, or give one to a crystal that really has none."], "caution": "The crystal's structure or ground state is in some doubt; see the notes after the results.", "structure": {"cell": {"a": 5.512, "c": 10.406}, "sites": [["Sr", "2b", 0, 0, 0], ["Sc", "2c", "1/3", "2/3", 0.25], ["Pu", "2d", "2/3", "1/3", 0.25], ["O", "12i", 0.0151, 0.3771, 0.6461]], "relaxed_in": "r²SCAN+U (U = 1 eV on Pu)", "starting_structure": "a calculated one from the Alexandria database"}, "values": {"filled_shells": {"Sc 3d": {"electrons_per_atom": 1.2, "centre_eV": -2.25, "lower_mark_eV": -3.5, "upper_mark_eV": -0.7}, "Pu 6d": {"electrons_per_atom": 1.6, "centre_eV": -3.26, "lower_mark_eV": -3.7, "upper_mark_eV": -2.2}, "Pu 5f": {"electrons_per_atom": 4.7, "centre_eV": -1.81, "lower_mark_eV": -2.9, "upper_mark_eV": -0.6}, "O 2p": {"electrons_per_atom": 4.7, "centre_eV": -1.99, "lower_mark_eV": -3.4, "upper_mark_eV": -0.5}}, "shares_within_0.3_eV_of_the_valence_band_top_percent": {"O 2p": 84, "Pu 5f": 8, "Sr 4d": 1, "Sc 3d": 1, "the rest": 6}, "shares_within_0.3_eV_of_the_conduction_band_bottom_percent": {"Pu 5f": 78, "O 2p": 18, "Sc 3d": 2, "Sr 4d": 1, "the rest": 2}, "shares_of_the_highest_filled_state_percent": {"O 2p": 89, "Pu 5f": 6, "the rest": 4}, "shares_of_the_lowest_empty_state_percent": {"Pu 5f": 80, "O 2p": 13, "Sc 3d": 3, "Sr 4d": 2, "the rest": 2}, "other_spins_edge_below_the_valence_band_top_eV": 0.08, "other_spins_edge_above_the_conduction_band_bottom_eV": 0.21, "top_and_bottom_have_opposite_spins": false}, "ground_state": {"method": "r²SCAN+U", "program": "dft", "energy_above_hull_meV_per_atom": 74, "magnetic_order": "ferromagnetic", "kind_of_order_is_decided_in_this_method": false}, "notes_on_the_results": {"notes": ["The remaining notes are on the crystal's structure and ground state.", "The ground state's moments on plutonium are the spins alone, without the orbital moments that spin–orbit coupling brings. The real moments on plutonium, and their order, may be quite different, or they may vanish.", "The magnetic order is undecided, since the lowest states are too close to rank with confidence.", "The gap depends on the order: in r²SCAN+U and on the same k-points, another state, with opposed spins and no net moment, has a gap that is 0.07 eV wider.", "The electrons with a U may settle in several states, and this is the lowest that a search found in this cell."]}, "run_times": {"this_property": ["r²SCAN+U single point with density of states, 2 runs (18 atoms, 108 k-points, 864-point k-mesh for the density of states, spin-polarised): 28 to 82 s each on 16 vCPUs.", "Of these, the runs added for the analysis of the shells (methods run: r²SCAN+U) used 7.5 vCPU-minutes.", "Of these, the runs added for the analysis of the band edges (methods run: r²SCAN+U) used 22 vCPU-minutes.", "A calculation may also rest on runs that weren't added for it."]}}